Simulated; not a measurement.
{"formula": "La6Bi5Se", "space_group": "C2/m", "property": "electric field gradients and quadrupole couplings", "method": {"name": "r²SCAN+rVV10", "program": "dft", "known_error": "In our tests on 74 crystals, 83 quadrupole couplings of various elements lay typically 10% from the measured ones, and within 25% four times in five, though small ones can be far off."}, "notes": ["The gradients are for atoms at rest. Vzz is the tensor's principal value of largest size. A coupling is the size of eQVzz/h, for the isotope's tabulated quadrupole moment Q (Stone, IAEA, INDC(NDS)-0833, 2021, and for Bi arXiv:2503.19488). A site's number counts its element's sites in the structure's order. The gradients are calculated with harder PAW data than usual, which can change the gradients at elements other than Bi by about a tenth.", "Spin–orbit coupling is left out, which can move the gradients at and beside Bi. In our tests it moved some heavy elements' by next to nothing, and Bi's in Bi₂Se₃ by over half."], "caution": "Some of these results are doubtful; see the notes after them.", "values": {"sites": {"La1": {"Vzz_1e21_V_per_m2": 4.14, "asymmetry": 0.03, "isotope": "139La", "quadrupole_coupling_size_MHz": 20.6, "highest_NQR_line_MHz": 4.42}, "La2": {"Vzz_1e21_V_per_m2": 3.91, "asymmetry": 0.02, "isotope": "139La", "quadrupole_coupling_size_MHz": 19.5, "highest_NQR_line_MHz": 4.17}, "Bi1": {"Vzz_1e21_V_per_m2": -2.45, "asymmetry": 0.28, "Vzz_axis": "along b", "isotope": "209Bi", "quadrupole_coupling_size_MHz": 25.0, "highest_NQR_line_MHz": 4.13}, "Bi2": {"Vzz_1e21_V_per_m2": -1.74, "asymmetry": 0.93, "Vzz_axis": "at 47° to its shortest bond (to La)", "isotope": "209Bi", "quadrupole_coupling_size_MHz": 17.7, "highest_NQR_line_MHz": 2.73}, "Bi3": {"Vzz_1e21_V_per_m2": -2.29, "asymmetry": 0.07, "Vzz_axis": "at 54° to its shortest bond (to La)", "isotope": "209Bi", "quadrupole_coupling_size_MHz": 23.4, "highest_NQR_line_MHz": 3.89}, "Se": {"Vzz_1e21_V_per_m2": 0.28, "asymmetry": 0.41}}}, "structure": {"cell": {"a": 8.015, "b": 13.862, "c": 8.012, "beta": 109.46}, "sites": [["La", "4i", 0.2562, 0, 0.7485], ["La", "8j", 0.245, 0.3368, 0.7457], ["Bi", "2a", 0, 0, 0], ["Bi", "4g", 0, 0.3305, 0], ["Bi", "4h", 0, 0.1662, 0.5], ["Se", "2d", 0, 0.5, 0.5]], "relaxed_in": "r²SCAN+rVV10", "starting_structure": "a calculated one from the Alexandria database"}, "ground_state": {"method": "r²SCAN+rVV10", "program": "dft", "energy_above_hull_meV_per_atom": 5, "magnetic_order": "none"}, "notes_on_the_results": {"notes": ["At Bi1, a coarser mesh of k-points changes the gradient by 6%.", "At Bi2, a coarser mesh of k-points changes the gradient by 6%.", "At Bi3, a coarser mesh of k-points changes the gradient by 6%.", "By Löwdin's projections, Bi1's p orbital along the axis of Vzz holds 1.28 electrons, and the two across it 1.29 each on average; Bi2's p orbital along the axis of Vzz holds 1.29 electrons, and the two across it 1.29 each on average; Bi3's p orbital along the axis of Vzz holds 1.29 electrons, and the two across it 1.29 each on average. These counts move charge from anions to cations, so they compare only between sites with like neighbours, and to about 0.03 electron. In our tests an imbalance of under 0.2 electron followed the gradient poorly.", "At La1, La2 and Se, a coarser mesh of k-points may change the gradient by up to a quarter, or by 0.04 × 10²¹ V/m² where it is small.", "Where the asymmetry is near 1, Vzz's sign and axis say little."]}, "run_times": {"this_property": ["r²SCAN+rVV10 single point with electric field gradients, 2 runs (12 atoms, 800 eV cutoff): 49 s (6×6×6 k-mesh) and 2.0 min (8×8×8 k-mesh) on 16 vCPUs (AMD EPYC).", "r²SCAN+rVV10 single point (12 atoms, 6×6×6 k-mesh): 29 s on 16 vCPUs (AMD EPYC).", "Together these used 53 vCPU-minutes."]}}